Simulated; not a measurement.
{"formula": "CaSnP4O12", "space_group": "C2/c", "property": "relaxed structure and formation energy", "method": {"name": "r²SCAN", "program": "dft", "known_error": "On oxides and halides in our tests, it missed measured formation enthalpies by 0.07 eV per atom and volumes by 1% on average. Its competing phases and elements may have used one too. Put on one zero, their energies agreed within 0.13 meV per atom in nine of ten, but about one magnetic run in fifty ended in another state."}, "notes": ["The values with spin–orbit coupling rest on a further run, with no atom moved. All the others leave it out.", "The hull is built from a list of measured and predicted phases of these elements, in the same method. Most of those were relaxed by a learned potential and then loosely by DFT, which in a few left the potential's cell as it was.", "A label such as P1 counts that element's sites, in the structure's order.", "The formation energy is relative to fcc Ca, grey Sn, black P (measured enthalpies usually start from red P or else from white P, which lies higher) and O₂ molecules.", "Our list of phases has no other structure of this formula, so none was compared.", "The relaxed crystal is itself among the listed phases, one from the Materials Project.", "The gap in r²SCAN is typically 20 to 30% too narrow, by our tests.", "With spin–orbit coupling a gap in r²SCAN is usually too narrow, so it needn't be nearer the real one than the gap without."], "caution": "Some of these results are doubtful; see the notes after them.", "structure": {"cell": {"a": 12.969, "b": 8.772, "c": 11.064, "beta": 120.56}, "sites": [["Ca", "4e", 0, 0.5277, 0.25], ["Sn", "4c", 0.25, 0.25, 0], ["P", "8f", 0.005, 0.231, 0.4782], ["P", "8f", 0.184, 0.0057, 0.68], ["O", "8f", 0.0321, 0.2687, 0.9164], ["O", "8f", 0.0429, 0.3561, 0.4205], ["O", "8f", 0.1022, 0.1425, 0.1523], ["O", "8f", 0.1069, 0.1029, 0.5397], ["O", "8f", 0.2065, 0.4554, 0.8232], ["O", "8f", 0.1998, 0.0846, 0.8061]], "relaxed_in": "r²SCAN", "before_relaxation": {"source": "a calculated one from the Materials Project", "space_group": "C2/c", "cell": {"a": 12.98, "b": 9.014, "c": 11.138, "beta": 120.8}, "sites": [["Ca", "4e", 0, 0.5237, 0.25], ["Sn", "4c", 0.25, 0.25, 0], ["P", "8f", 0.0127, 0.2269, 0.4857], ["P", "8f", 0.1867, 0.0059, 0.6866], ["O", "8f", 0.0312, 0.2642, 0.9149], ["O", "8f", 0.0343, 0.35, 0.4126], ["O", "8f", 0.0783, 0.1116, 0.1334], ["O", "8f", 0.1342, 0.131, 0.5654], ["O", "8f", 0.2094, 0.4367, 0.8197], ["O", "8f", 0.2112, 0.0659, 0.8231]]}}, "values": {"formation_energy_eV_per_atom": -2.373, "energy_above_hull_meV_per_atom": 56, "cohesive_energy_eV_per_atom": 5.32, "band_gap_eV": 4.64, "gap_is_direct": false, "least_direct_gap_eV": 4.69, "density_g_per_cm3": 2.91, "volume_Å3_per_atom": 15.05, "magnetic_order": "none", "formation_energy_with_spin_orbit_eV_per_atom": -2.37, "band_gap_with_spin_orbit_eV": 4.52, "least_direct_gap_with_spin_orbit_eV": 4.52, "dimensions_of_bonding": 3, "is_polar": false, "nearest_neighbours_Å": {"P–O": 1.47, "Ca–O": 2.25, "Sn–O": 2.39}, "neighbours": {"Ca": "6 O (2 at 2.25, 2 at 2.38 and 2 at 2.44 Å) [CaO₆ octahedron, angles 86 to 96°]", "Sn": "6 O (2 at 2.39, 2 at 2.49 and 2 at 2.50 Å) [SnO₆ octahedron, angles 83 to 97°]", "P1 and P2": "4 O at 1.47 to 1.61 Å", "O1 and O5": "1 P at 1.50 to 1.51 Å, 1 Ca at 2.38 to 2.44 Å and 1 Sn at 2.49 to 2.50 Å", "O2": "1 P at 1.47 Å and 1 Ca at 2.25 Å", "O3 and O4": "2 P at 1.60 to 1.61 Å (138 to 140° apart)", "O6": "1 P at 1.48 Å and 1 Sn at 2.39 Å (P–O–Sn 168°)"}, "shortest_distances_of_other_pairs_Å": {"Ca–Sn": 3.58}, "lowest_mixture_of_other_formulas": [{"formula": "CaP2O6", "space_group": "Cc", "share_of_atoms": 0.5, "formation_energy_eV_per_atom": -2.721}, {"formula": "SnP2O7", "space_group": "P-1", "share_of_atoms": 0.397, "formation_energy_eV_per_atom": -2.238, "structure_is_from": "the Materials Project"}, {"formula": "Sn2P2O7", "space_group": "P-1", "share_of_atoms": 0.087, "formation_energy_eV_per_atom": -2.061, "structure_is_from": "the Materials Project"}, {"formula": "P", "share_of_atoms": 0.016}], "energy_above_that_mixture_meV_per_atom": 56}, "notes_on_the_results": {"notes": ["DFT reaches this structure both by itself and after a learned potential has taken the relaxation's first steps. No distortion of lower symmetry was looked for, except any that an order of spins or orbitals brings, so the crystal may be unstable against one.", "The crystal's relaxation moved far from the starting structure.", "Through its 6 O, Ca shares edges with 2 Sn, and corners with 6 P. Through its 6 O, Sn shares edges with 2 Ca, and corners with 6 P. Through its 4 O, P1 shares corners with 2 Ca, 1 Sn and 2 P (P–O–P 138 to 140°). Through its 4 O, P2 shares corners with 1 Ca, 2 Sn and 2 P (P–O–P 138 to 140°).", "No moments survive from a start with parallel spins.", "The band gap is indirect, from Γ to the zone-boundary point k = (0.5, 0.5, −0.5). The least direct gap lies at the zone-boundary point k = (1, 0, 0). Here k is in the reciprocal axes of the conventional cell."]}, "run_times": {"relaxation_and_ground_state": ["The learned potential PET-MAD, first guess at the structure, which DFT may not use (36 atoms): 27 s on 4 vCPUs (AMD EPYC).", "r²SCAN single point, 3 runs (36 atoms): from 15 s (18 k-points, spin-polarised) to 16 s (75 k-points) on 16 vCPUs (AMD EPYC), summing to 47 s.", "r²SCAN single point (36 atoms, 15 k-points): 18 s on 4 vCPUs (AMD EPYC).", "r²SCAN relaxation, 2 runs (36 atoms): 14 s (15 k-points, 9 steps) and 19 s (18 k-points, 7 steps) on 16 vCPUs (AMD EPYC).", "r²SCAN single point with band energies, 2 runs (36 atoms, 18 k-points): 23 s (bands at 44 k-points) and 32 s (bands at 66 k-points) on 16 vCPUs (AMD EPYC).", "r²SCAN+SOC single point with band energies, 2 runs (36 atoms, 15 k-points): 32 s (bands at 10 k-points) and 38 s (with a search for the band edges over many further k-points) on 16 vCPUs (AMD EPYC).", "Together these used 58 vCPU-minutes."]}}